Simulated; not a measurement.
{"formula": "Cr2RhIr", "space_group": "Pmm2", "property": "magnetic ground state among collinear orders", "method": {"name": "r²SCAN", "program": "dft", "known_error": "On metals of V to Ni other than oxides and halides in our tests, it told rightly whether a magnet has a net moment or is an antiferromagnet in 82 of 96, made strong magnets' net moments 14% too large on average, and gave moments to 13 of 22 that have no magnetic order. Its competing phases and elements may have used any of our builds. Put on one zero, their energies agreed within 0.13 meV per atom in nine of ten, but about one magnetic run in fifty ended in another state."}, "notes": ["The moments are spins alone, and a site's is that within a sphere whose radius is about 0.4 of its atom's shortest bond.", "A label such as Cr1 counts that element's sites, in the structure's order.", "The values with spin–orbit coupling rest on a further run, with no atom moved and the spins started along c. All the others leave it out.", "Plain r²SCAN's moments in the antiferromagnetic metals that we tested were about right where the measured ones are large, but 1 to 2 μB too high where those are about 2 μB or less. Plain r²SCAN also gives moments, small or large, to many metals that have no magnetic order.", "r²SCAN's large moments on Cr made several metals' volumes over 5% too large in our tests."], "caution": "Some of these results are doubtful; see the notes after them.", "structure": {"cell": {"a": 2.732, "b": 4.289, "c": 4.594}, "sites": [["Cr", "1a", 0, 0, 0], ["Cr", "1b", 0, 0.5, 0.3528], ["Rh", "1c", 0.5, 0, 0.4903], ["Ir", "1d", 0.5, 0.5, 0.8592]], "relaxed_in": "r²SCAN", "starting_structure": "a calculated one from the Alexandria database"}, "values": {"magnetic_order": "antiferromagnetic", "kind_of_order_is_decided_in_this_method": true, "net_moment_μB_per_formula_unit": 0.0, "site_moments_μB": {"Cr1": [2.56, -2.56], "Cr2": [2.58, -2.58]}, "with_spin_orbit": {"sizes_of_spin_moments_μB": {"Cr": 2.55}}, "without_it_on_the_same_k_points": {"sizes_of_spin_moments_μB": {"Cr": 2.56}}, "list_of_orders": [{"order": "the ground state's order (spins opposed in half of the Cr1–Cr2 pairs at 2.77 Å, all of the Cr1–Cr1 pairs at 2.78 Å and all at 4.54 Å)", "energy_meV_per_magnetic_atom": -115}, {"order": "spins opposed in all of the Cr1–Cr2 pairs at 2.77 Å, all of the Cr1–Cr1 pairs at 2.78 Å and all at 4.54 Å", "energy_meV_per_magnetic_atom": -90}, {"order": "spins opposed in half of the Cr1–Cr2 pairs at 2.77 Å, all of the Cr1–Cr1 pairs at 2.78 Å and none at 4.54 Å", "energy_meV_per_magnetic_atom": -9.8}, {"order": "spins opposed in all of the Cr1–Cr2 pairs at 2.77 Å, none of the Cr1–Cr1 pairs at 2.78 Å and none at 4.54 Å", "energy_meV_per_magnetic_atom": 0}]}, "ground_state": {"method": "r²SCAN", "program": "dft", "energy_above_hull_meV_per_atom": 0}, "notes_on_the_results": {"notes": ["By their coarse meshes of k-points, the list's energies can be several meV off.", "Spins are opposed in half of the Cr1–Cr2 pairs at 2.69 Å and in all of the Cr1–Cr1 pairs at 2.73 Å. The spins form alternating (111) layers, 2.1 Å apart.", "This is the lowest state found from 13 collinear starts. The list's distances and energies, per Cr, are from rougher runs with fewer k-points, on the structure relaxed from parallel spins. With the two compared states relaxed and with the full k-points, this state lies 141 meV per Cr below the state that parallel spins led to. Some spins of a parallel start turned over by themselves, so there is no relaxed parallel state to compare with. The list leaves out further states, from +22 up.", "By our own fit to the orders' energies, the Cr1–Cr2 pairs at 2.77 Å favour opposed spins, yet this order has half of them parallel. So a non-collinear order, which this search leaves out, may be lower.", "In its magnetic order, a distortion strains the crystal by up to 0.3% and shifts atoms by up to 0.02 Å, which is averaged out in the structure that is given."]}}